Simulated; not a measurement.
{"formula": "Rb2Ce2ZrSe6", "space_group": "C2/m", "property": "Bader charges", "method": {"name": "r²SCAN+rVV10, with Bader's analysis of the density", "program": "our DFT code", "known_error": "In our tests on over 100 crystals, our DFT code's and VASP's mean charges of an element differed by 0.01 e in the median, and by about 0.3 e at most, in perchlorates, where our DFT code's match a calculation with all the electrons."}, "notes": ["A Bader charge is not an oxidation state: in a salt it's usually smaller, and in an alloy it also counts how the atoms share the space.", "Our own script averages the atoms' charges, and gives any maximum of the density on a bond between two like atoms of a non-metal or metalloid to those atoms.", "The remaining notes are on the crystal's structure and ground state.", "r²SCAN leaves the 4f electron of trivalent Ce at the Fermi level, which can make an insulator a metal. A partly filled 4f shell has several states in r²SCAN, and a calculation can end in one that is up to 0.1 eV per atom above the lowest.", "Beside the open 4f shell of trivalent Ce, Eu or Yb, the gap in r²SCAN+rVV10 usually opens at the 4f levels, and was 4 to 8 times too narrow in our tests on five oxides.", "r²SCAN+rVV10 can choose the wrong magnetic order, or give one to a crystal that really has none."], "caution": "The crystal's structure or ground state is in some doubt; see the notes after the results.", "structure": {"cell": {"a": 7.323, "b": 12.522, "c": 8.382, "beta": 107.46}, "sites": [["Rb", "4g", 0, 0.1726, 0], ["Ce", "4h", 0, 0.3337, 0.5], ["Zr", "2c", 0, 0, 0.5], ["Se", "4i", 0.2384, 0, 0.3054], ["Se", "8j", 0.2223, 0.154, 0.6955]], "relaxed_in": "r²SCAN+rVV10", "starting_structure": "a calculated one from the Alexandria database"}, "values": {"mean_charges_e": {"Rb": 0.81, "Ce": 1.8, "Zr": 2.09, "Se": -1.22}, "mean_basin_volumes_Å3": {"Rb": 29.5, "Ce": 21.3, "Zr": 13.8, "Se": 39.2}}, "ground_state": {"method": "r²SCAN+rVV10", "program": "our DFT code", "energy_above_hull_meV_per_atom": 24, "magnetic_order": "antiferromagnetic", "kind_of_order_is_decided_in_this_method": false}, "notes_on_the_results": {"notes": ["The basins leave out 4% of the cell, where the density is under 0.001 electrons per bohr³.", "The remaining notes are on the crystal's structure and ground state.", "The magnetic order is undecided, since the lowest states are too close to rank with confidence.", "The gap depends on the order: in r²SCAN+rVV10 and on the same k-points, another state, with a net moment of 2.0 μB per formula unit, has a gap that is 0.09 eV narrower."]}, "run_times": {"this_property": ["Our DFT code, r²SCAN+rVV10 single point with Bader charges (11 atoms, 100 k-points, spin-polarised): 2.5 min on 16 vCPUs (Intel Xeon)."]}}